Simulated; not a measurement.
{"formula": "CaMoO3", "space_group": "Pnma", "property": "magnetic ground state among collinear orders", "method": {"name": "r²SCAN", "program": "dft", "known_error": "On oxides and halides that come out as metals without a U in our tests, it told rightly whether a magnet has a net moment or is an antiferromagnet in 25 of 44, and gave moments to 32 of 38 that have no magnetic order."}, "notes": ["The moments are spins alone, and a site's is that within a sphere whose radius is about 0.4 of its atom's shortest bond. That holds only a third to three quarters of a 4d or 5d ion's spin.", "Without a U, r²SCAN can turn an insulating oxide or halide with moments into a metal.", "r²SCAN can give a metal moments that are too large, or that the real one lacks, and can choose the wrong order."], "caution": "Some of these results are doubtful; see the notes after them.", "structure": {"cell": {"a": 5.656, "b": 7.676, "c": 5.451}, "sites": [["Ca", "4c", 0.054, 0.25, 0.4839], ["Mo", "4a", 0, 0, 0], ["O", "4c", 0.478, 0.25, 0.5839], ["O", "8d", 0.2037, 0.5455, 0.6999]], "relaxed_in": "r²SCAN", "starting_structure": "a measured one from the Crystallography Open Database"}, "values": {"magnetic_order": "antiferromagnetic", "kind_of_order_is_decided_in_this_method": true, "net_moment_μB_per_formula_unit": 0.0, "site_moments_μB": {"Mo": [0.86, -0.86]}, "list_of_orders": [{"order": "spins opposed in 1/3 of the Mo–Mo pairs at 3.90 Å and none at 5.42 Å", "energy_meV_per_magnetic_atom": -45}, {"order": "spins opposed in half of the Mo–Mo pairs at 3.90 Å and all at 5.42 Å", "energy_meV_per_magnetic_atom": -36}, {"order": "spins opposed in 1/3 of the Mo–Mo pairs at 3.90 Å and all at 5.42 Å", "energy_meV_per_magnetic_atom": -35}, {"order": "the ground state's order (spins opposed in 2/3 of the Mo–Mo pairs at 3.90 Å and none at 5.42 Å)", "energy_meV_per_magnetic_atom": -35}, {"order": "parallel spins (1.1 μB on Mo)", "energy_meV_per_magnetic_atom": 0}, {"order": "spins opposed in all of the Mo–Mo pairs at 3.90 Å and none at 5.42 Å", "energy_meV_per_magnetic_atom": 25}]}, "measured": ["Measurements find no magnetic order (quoted by Bakradze and Kuzmin, Materials, 2022)."], "ground_state": {"method": "r²SCAN", "program": "dft", "energy_above_hull_meV_per_atom": 35}, "notes_on_the_results": {"notes": ["By their coarse meshes of k-points, the list's energies can be several meV off.", "Spins are parallel out to 3.84 Å, and opposed in all of the Mo–Mo pairs at 3.93 Å and in none at 5.45 Å. The spins form alternating (100) layers, 2.8 Å apart. The pairs that O bridges at over 140° are Mo–O–Mo at 3.84 Å (152°), all parallel; and Mo–O–Mo at 3.93 Å (151°), all opposed.", "This is the lowest state found from 18 collinear starts. The list's distances and energies, per Mo, are from rougher runs with fewer k-points, on the structure relaxed from parallel spins. With the two compared states relaxed and with the full k-points, this state lies 90 meV per Mo below parallel spins. The order that is lowest in the list ends 30 meV per Mo above this one. The list leaves out further states, from −35 up.", "This order ends lower than in the list, after a relaxation that strains the crystal by up to 1.5% and shifts atoms by up to 0.11 Å."]}}